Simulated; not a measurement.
{"formula": "Ca3Zn4Si2", "space_group": "C2/m", "property": "optical response and colour of a metal", "method": {"name": "r²SCAN", "program": "dft", "known_error": "In our tests on 21 metals, its reflectance near 633 nm missed the measured one by 4 percentage points in the median, but by 19 to 28 in copper, TiN and AuAl₂, and in an earlier test by 38 in VN."}, "notes": ["The spectrum is that of independent particles, without local fields or spin–orbit coupling. The free electrons' damping isn't calculated, but taken as 0.1 eV. The transitions between bands are smeared by 0.1 eV, and their lifetimes, which would smooth peaks and dips, are left out.", "A reflectance is a flat surface's at normal incidence, and the colour is that of its mirror reflection in daylight. They and ε are means over polarisations. The film is free-standing and has that mean ε, and the sunlight is AM1.5G. The sphere is far smaller than the wavelength, and a value for a range is a mean over photon energy.", "The lowest plasmon is taken as the first energy at which ε₁ rises through zero with an ε₂ under 2, or under 5 if that zero is sharp. The strongest peak of energy loss can lie far higher. Over 8 eV ε₁ often grazes zero, so the plasmon can be many eV wide, and another zero could have counted. Its energy hasn't been tested against measurement."], "values": {"unscreened_plasma_energy_of_free_electrons_eV": 3.85, "least_unscreened_plasma_energy_over_polarisations_eV": 3.16, "polarisation_of_plasmon_and_onset": "in the direction in which the crystal conducts best", "lowest_plasmon_eV": 13.02, "interband_onset_eV": null, "reflectance_percent": {"450 nm": 49, "550 nm": 57, "633 nm": 60, "650 nm": 61}, "permittivity_at_633_nm": {"ε1": -4.9, "ε2": 18}, "interband_ε2": {"0.5 eV": 13, "0.75 eV": 11, "1 eV": 13, "1.25 eV": 28, "1.5 eV": 27, "2 eV": 17, "3 eV": 7.8, "5 eV": 6.2}, "plasmonic_quality_−ε1/ε2_at_633_nm": 0.27, "colour_CIELAB": {"L*": 80, "a*": 0, "b*": 8, "C*": 8}, "sunlight_absorbed_by_an_opaque_piece_percent": 45, "daylight_through_a_10_nm_film_percent": 29, "width_of_hyperbolic_range_eV": 0.02, "absorption_of_a_small_sphere_in_water_um2_per_um3": {"400 to 700 nm": 25, "700 to 1350 nm": 4.8}, "mean_interband_ε2_from_800_to_2500_nm": 18}, "structure": {"cell": {"a": 10.939, "b": 4.237, "c": 8.47, "beta": 105.61}, "sites": [["Ca", "2a", 0, 0, 0], ["Ca", "4i", 0.3303, 0, 0.3401], ["Zn", "4i", 0.0496, 0, 0.3826], ["Zn", "4i", 0.2789, 0, 0.9387], ["Si", "4i", 0.3926, 0, 0.7267]], "relaxed_in": "r²SCAN", "starting_structure": "a calculated one from the Alexandria database"}, "ground_state": {"method": "r²SCAN", "program": "dft", "energy_above_hull_meV_per_atom": 25, "magnetic_order": "none"}, "notes_on_the_results": {"notes": ["The free electrons' plasma energy is 3.85 eV (4.4 at 4° from a, 3.8 along b and 3.2 nearly perpendicular to the ab plane). The plasmon is given for light polarised in the direction in which the crystal conducts best. That polarisation's ε₁ first rises through zero at 0.97 eV, but with an ε₂ of 14 that is too damped to count as a plasmon. The lowest zero that is sharp, or has little loss, is the plasmon at 13.02 eV.", "Up to 8 eV, the mean ε₂ of the transitions between bands has local peaks of 30 at 1.4 eV and 10 at 4.0 eV. For light polarised in the direction in which the crystal conducts best, the ε₂ of the transitions between bands is already over 1 at 0.3 eV, the lowest energy that is looked at, so no onset is given. A clear window, in which it stays under 1 just above the plasmon, is looked for only where the plasmon lies under 5 eV.", "At 633 nm, depending on the polarisation, the reflectance runs from 57 to 64%, a contrast of 8 points by the unrounded values.", "Between 0.5 and 5 eV, a small sphere of it in water absorbs with its most prominent peak at 3.05 eV, where its cross-section for each volume is 40 μm² per μm³ and ε is −0.88 + 4.8i for the polarisation that absorbs most. By 5 eV that cross-section has risen further, to 78. The sphere's plasmon needs ε₁ near −3.5 and a small ε₂.", "From 3.77 eV to 4.97 eV, ε₁ is negative for one polarisation and positive for another, and that is the widest of several such stretches. But to count as hyperbolic it has to be larger in size than ε₂ in both, and no such range is 0.05 eV wide. Within that stretch it comes nearest at 4.03 eV, where ε is −2.1 + 11i along b and 1.2 + 6.5i at 47° from a."]}, "run_times": {"this_property": ["r²SCAN single point with independent-particle optics (9 atoms, 384 k-points, 114 bands, k·p interpolation between the k-points): 38 s on 16 vCPUs (AMD EPYC)."]}}